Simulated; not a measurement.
{"formula": "CoNiB", "space_group": "Fmmm", "property": "electric field gradients and quadrupole couplings", "method": {"name": "r²SCAN", "program": "our DFT code", "known_error": "In our tests on 74 crystals, none a known magnet or with a U, 83 quadrupole couplings lay typically 10% from the measured ones, but small ones can be far off, and in four salts with nearly degenerate d orbitals Fe's Mössbauer splittings were mostly 1.6 to 3 times too large."}, "notes": ["The gradients are for atoms at rest. Vzz is the tensor's principal value of largest size. A coupling is the size of eQVzz/h, for the isotope's tabulated quadrupole moment Q (Stone, IAEA, INDC(NDS)-0833, 2021).", "The gradient at Ni is less sure than the known error says. In our repeats of gradients over 0.3 × 10²¹ V/m² that passed our other checks, our DFT code's and VASP's sizes differed by over a quarter at 17 of 48 sites of Ni and 12 of 44 of Ir, against 4% of all others.", "The gradients are those of the magnetic state, whose order, uneven filling of the orbitals or slight distortion can give a site a gradient or an asymmetry that the structure's symmetry forbids. Where it makes a site's atoms differ, the largest is given. An NQR line leaves out the hyperfine field of that order, which would split it.", "The remaining notes are on the crystal's structure and ground state.", "r²SCAN puts the magnetic metals Cr, Fe and Co too low in energy beside many of their compounds, so one that has been made can seem unstable, most of all where that element is among its competing phases.", "r²SCAN can give a metal moments that are too large, or that the real one lacks, and can choose the wrong order."], "caution": "Some of these results are doubtful; see the notes after them.", "structure": {"cell": {"a": 4.196, "b": 7.092, "c": 6.925}, "sites": [["Co", "8i", 0, 0, 0.169], ["Ni", "8h", 0, 0.3329, 0], ["B", "8f", 0.25, 0.25, 0.25]], "relaxed_in": "r²SCAN", "starting_structure": "a calculated one, made by putting other elements into a structure from the Materials Project or the Crystallography Open Database and relaxing it with the learned potential PET-OMat"}, "values": {"sites": {"Co": {"Vzz_1e21_V_per_m2": 3.62, "asymmetry": 0.39, "isotope": "59Co", "quadrupole_coupling_size_MHz": 36.8, "highest_NQR_line_MHz": 7.75}, "Ni": {"Vzz_1e21_V_per_m2": 4.11, "asymmetry": 0.57, "isotope": "61Ni", "quadrupole_coupling_size_MHz": 16.1, "highest_NQR_line_MHz": 8.47}, "B": {"Vzz_1e21_V_per_m2": 0.75, "asymmetry": 0.18, "Vzz_axis": "along a (towards a neighbouring B)", "isotope": "11B", "quadrupole_coupling_size_MHz": 0.734, "highest_NQR_line_MHz": 0.369}}}, "ground_state": {"method": "r²SCAN", "program": "our DFT code", "energy_above_hull_meV_per_atom": 20, "magnetic_order": "antiferromagnetic"}, "notes_on_the_results": {"notes": ["By Löwdin's projections, B's p orbital along the axis of Vzz holds 0.81 electrons, and the two across it 1.02 each on average. These counts move charge from anions to cations, so they compare only between sites with like neighbours, and to about 0.03 electron. In our tests such counts followed large changes of a gradient, but not always those of about 10%.", "At Co and Ni, a coarser mesh of k-points may change the gradient by up to a quarter, or by 0.04 × 10²¹ V/m² where it is small."]}, "run_times": {"this_property": ["Our DFT code, r²SCAN single point with electric field gradients, 2 runs (12 atoms, spin-polarised): 25 s (864 k-points) and 45 s (2,048 k-points) on 16 vCPUs (AMD EPYC).", "Our DFT code, r²SCAN single point (12 atoms, 864 k-points, spin-polarised): 29 s on 16 vCPUs (AMD EPYC).", "Together these used 26 vCPU-minutes."]}}